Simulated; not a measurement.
{"material": "antimonene on Mo₀.₇₅W₀.₂₅Te₂", "family": "stacked monolayers of unlike semiconductors", "design": {"first": "Mo0.75W0.25Te2", "second": "antimonene"}, "what": "The band offsets of one monolayer on another. The barrier for an electron is the second sheet's conduction edge less the first's, and for a hole the first's valence edge less the second's. Where a sheet's two faces are of different elements, the one named last faces the other sheet. A polar sheet's free structure may be given either way up. No sheet's stability was tested. Structures are Cartesian, in Å.", "method": "Each free sheet is relaxed in r²SCAN+rVV10 within its structure type, after a rough relaxation in PBEsol. Its band edges against the vacuum are HSE06's, with r²SCAN's shift by spin–orbit coupling. A slightly strained common cell, relaxed in r²SCAN+rVV10, adds the dipole that joining makes. It stands for a twisted or incommensurate stack, on which the spacing and binding depend. The sheets' mixing of states and screening of each other are left out, as are excitons, and an alloy is one ordered cell. All is in VASP, without spin polarisation.", "check_against_measurements": {"summary": "No barrier for electrons was scored against a measurement in this family. Five between dichalcogenides of Mo, W or Pt were missed by 0.07 eV on average (Baranowski 2017, Li 2021, Catanzaro 2023, Zhao 2024, Zhang 2025). The one that was found for another sheet, from MoS₂ into BN, is converted from two measurements for holes that disagree (Xing 2020, Huberich 2026), and the calculation is 1.3 eV under their mean. The barrier for holes failed its check, mostly through doubtful measurements that it missed by up to 2.8 eV, as from WSe₂ into SnS₂ (Zribi 2019). It was 0.4 to 0.5 eV too small into BN from three dichalcogenides (Ulstrup 2019, Sushko 2020, Magorrian 2022), and 0.4 too large from MoSe₂ into PbI₂ (Xiao 2020). From WS₂ into GaS it is 0.97 eV, against 0.58 for stoichiometric GaS and 0.92 for a sulphur-poor film (Lu 2021). The least change below is a guess from those misses. No binding energy was checked.", "properties": {"barrier for electrons": {"bar": "unchecked", "least_change_taken_as_resolved": "0.6 eV"}}, "failed": {"barrier for holes": "an error in a change of 1.12 eV, against a bar of 0.35 and 1.07 for predicting no change, mostly through three doubtful measurements among nine"}}, "warnings": ["The telluride alloy is in its prismatic form. Grown crystals with over about 8% of W are distorted semimetals instead (Rhodes et al., arXiv:1610.02480)."], "caution": "Some of these results are doubtful; see the notes after them.", "first": {"name": "Mo0.75W0.25Te2", "formula": "Mo3WTe8", "structure_type": "trigonal prisms, with the metals ordered in a 2×2 cell", "edges_against_the_facing_vacuum_eV": {"r2SCAN": {"valence": -4.986, "conduction": -3.826}, "HSE06": {"valence": -5.167, "conduction": -3.675}, "HSE06_with_spin_orbit_shift": {"valence": -5.002, "conduction": -3.675}}, "edges_in_this_cell's_zone": ["K", "K"], "gap_eV": 1.328, "least_direct_gap_eV": 1.328, "vacuum_rise_from_far_to_facing_side_eV": 0.0, "before_relaxing": {"symbols": ["Te", "Mo", "Te", "Te", "Mo", "Te", "Te", "Mo", "Te", "Te", "W", "Te"], "cell": [[7.1788, 0.0, 0.0], [-3.5894, 6.217023, 0.0], [0.0, 0.0, 17.58497]], "positions": [[0.0, 2.072341, 7.0], [0.0, 0.0, 8.792485], [0.0, 2.072341, 10.58497], [-1.7947, 5.180853, 7.0], [-1.7947, 3.108512, 8.792485], [-1.7947, 5.180853, 10.58497], [3.5894, 2.072341, 7.0], [3.5894, 0.0, 8.792485], [3.5894, 2.072341, 10.58497], [1.7947, 5.180853, 7.0], [1.7947, 3.108512, 8.792485], [1.7947, 5.180853, 10.58497]]}, "relaxed": {"symbols": ["Te", "Mo", "Te", "Te", "Mo", "Te", "Te", "Mo", "Te", "Te", "W", "Te"], "cell": [[7.085791, 0.0, 0.0], [-3.542896, 6.136475, 0.0], [0.0, 0.0, 17.594649]], "positions": [[-0.000804, 2.045028, 7.001864], [-3.540286, 6.134969, 8.797324], [-0.000804, 2.045028, 10.592785], [-1.771448, 5.113729, 7.0], [-1.771448, 3.071251, 8.797324], [-1.771448, 5.113729, 10.594649], [3.543699, 2.045028, 7.001864], [-0.00261, 6.134969, 8.797324], [3.543699, 2.045028, 10.592785], [1.771448, 5.114657, 7.001864], [1.771448, 3.068238, 8.797324], [1.771448, 5.114657, 10.592785]]}}, "second": {"name": "antimonene", "formula": "Sb", "structure_type": "a buckled honeycomb", "edges_against_the_facing_vacuum_eV": {"r2SCAN": {"valence": -5.048, "conduction": -3.543}, "HSE06": {"valence": -5.178, "conduction": -3.441}, "HSE06_with_spin_orbit_shift": {"valence": -4.907, "conduction": -3.442}}, "edges_in_this_cell's_zone": ["Γ", "0.59 Å⁻¹ from Γ"], "gap_eV": 1.466, "least_direct_gap_eV": 1.919, "vacuum_rise_from_far_to_facing_side_eV": -0.0, "before_relaxing": {"symbols": ["Sb", "Sb"], "cell": [[4.292, 0.0, 0.0], [-2.146, 3.716981, 0.0], [0.0, 0.0, 15.506512]], "positions": [[0.0, 0.0, 7.0], [0.0, 2.477987, 8.506512]]}, "relaxed": {"symbols": ["Sb", "Sb"], "cell": [[4.071427, 0.0, 0.0], [-2.035714, 3.525959, 0.0], [0.0, 0.0, 15.631252]], "positions": [[0.0, 0.0, 7.0], [0.0, 2.35064, 8.631252]]}}, "alignment": "type II, with electrons in Mo₀.₇₅W₀.₂₅Te₂ and holes in antimonene, 1.20 eV apart", "barriers_from_first_into_second_eV": {"electron": 0.261, "hole": -0.123}, "stack": {"principal_strains": [[0.0181, 0.0181], [-0.0172, -0.0172]], "spacing_A": 3.883, "rigid_binding_meV_per_A2": 13.57, "rise_of_second_sheet_by_the_dipole_eV": 0.028, "before_relaxing": {"symbols": ["Te", "Mo", "Te", "Te", "Mo", "Te", "Te", "Mo", "Te", "Te", "W", "Te", "Te", "Mo", "Te", "Te", "Mo", "Te", "Te", "Mo", "Te", "Te", "W", "Te", "Te", "Mo", "Te", "Te", "Mo", "Te", "Te", "Mo", "Te", "Te", "W", "Te", "Te", "Mo", "Te", "Te", "Mo", "Te", "Te", "Mo", "Te", "Te", "W", "Te", "Sb", "Sb", "Sb", "Sb", "Sb", "Sb", "Sb", "Sb", "Sb", "Sb", "Sb", "Sb", "Sb", "Sb", "Sb", "Sb", "Sb", "Sb", "Sb", "Sb", "Sb", "Sb", "Sb", "Sb", "Sb", "Sb"], "cell": [[14.427897, 0.0, 0.0], [-7.213949, 12.494926, 0.0], [0.0, 0.0, 23.239901]], "positions": [[-0.000819, 2.082016, 7.001864], [-3.604317, 6.24593, 8.797324], [-0.000819, 2.082016, 10.592785], [-1.803487, 5.206219, 7.0], [-1.803487, 3.1268, 8.797324], [-1.803487, 5.206219, 10.594649], [3.607792, 2.082016, 7.001864], [-0.002657, 6.24593, 8.797324], [3.607792, 2.082016, 10.592785], [1.803487, 5.207164, 7.001864], [1.803487, 3.123732, 8.797324], [1.803487, 5.207164, 10.592785], [-3.607793, 8.329479, 7.001864], [-7.211292, 12.493393, 8.797324], [-3.607793, 8.329479, 10.592785], [-5.410462, 11.453682, 7.0], [-5.410462, 9.374263, 8.797324], [-5.410462, 11.453682, 10.594649], [0.000818, 8.329479, 7.001864], [-3.609632, 12.493393, 8.797324], [0.000818, 8.329479, 10.592785], [-1.803487, 11.454627, 7.001864], [-1.803487, 9.371195, 8.797324], [-1.803487, 11.454627, 10.592785], [7.21313, 2.082016, 7.001864], [3.609631, 6.24593, 8.797324], [7.21313, 2.082016, 10.592785], [5.410461, 5.206219, 7.0], [5.410461, 3.1268, 8.797324], [5.410461, 5.206219, 10.594649], [10.821741, 2.082016, 7.001864], [7.211291, 6.24593, 8.797324], [10.821741, 2.082016, 10.592785], [9.017436, 5.207164, 7.001864], [9.017436, 3.123732, 8.797324], [9.017436, 5.207164, 10.592785], [3.606155, 8.329479, 7.001864], [0.002656, 12.493393, 8.797324], [3.606155, 8.329479, 10.592785], [1.803487, 11.453682, 7.0], [1.803486, 9.374263, 8.797324], [1.803487, 11.453682, 10.594649], [7.214766, 8.329479, 7.001864], [3.604317, 12.493393, 8.797324], [7.214766, 8.329479, 10.592785], [5.410461, 11.454627, 7.001864], [5.410461, 9.371195, 8.797324], [5.410461, 11.454627, 10.592785], [11.963301, 3.053445, 16.239901], [10.298543, 1.451531, 14.608649], [9.188705, 5.936889, 16.239901], [7.523948, 4.334975, 14.608649], [8.078867, 2.092296, 16.239901], [6.41411, 0.490383, 14.608649], [6.41411, 8.820334, 16.239901], [4.749352, 7.21842, 14.608649], [5.304272, 4.975741, 16.239901], [3.639514, 3.373827, 14.608649], [4.194434, 1.131148, 16.239901], [-4.684274, 12.024161, 14.608649], [3.639514, 11.703778, 16.239901], [1.974756, 10.101864, 14.608649], [2.529676, 7.859185, 16.239901], [0.864918, 6.257272, 14.608649], [1.419838, 4.014593, 16.239901], [-0.24492, 2.412679, 14.608649], [0.31, 0.17, 16.239901], [5.85919, 11.063012, 14.608649], [-0.24492, 10.74263, 16.239901], [-1.909678, 9.140716, 14.608649], [-1.354758, 6.898037, 16.239901], [11.408381, 5.296123, 14.608649], [-4.129354, 9.781482, 16.239901], [8.633785, 8.179568, 14.608649]]}, "relaxed": {"symbols": ["Te", "Mo", "Te", "Te", "Mo", "Te", "Te", "Mo", "Te", "Te", "W", "Te", "Te", "Mo", "Te", "Te", "Mo", "Te", "Te", "Mo", "Te", "Te", "W", "Te", "Te", "Mo", "Te", "Te", "Mo", "Te", "Te", "Mo", "Te", "Te", "W", "Te", "Te", "Mo", "Te", "Te", "Mo", "Te", "Te", "Mo", "Te", "Te", "W", "Te", "Sb", "Sb", "Sb", "Sb", "Sb", "Sb", "Sb", "Sb", "Sb", "Sb", "Sb", "Sb", "Sb", "Sb", "Sb", "Sb", "Sb", "Sb", "Sb", "Sb", "Sb", "Sb", "Sb", "Sb", "Sb", "Sb"], "cell": [[14.427897, 0.0, 0.0], [-7.213949, 12.494926, 0.0], [0.0, 0.0, 23.095405]], "positions": [[0.000872, 2.082829, 7.001594], [-3.601866, 6.245429, 8.777766], [0.002754, 2.078657, 10.53716], [-1.803093, 5.20708, 7.000934], [-1.801374, 3.129404, 8.771442], [-1.796245, 5.206031, 10.551395], [3.60748, 2.082329, 7.004211], [-0.001038, 6.245979, 8.776739], [3.606506, 2.07582, 10.549613], [1.804203, 5.206185, 7.004443], [1.80571, 3.122859, 8.774972], [1.806802, 5.202323, 10.551023], [-3.606493, 8.329817, 7.005254], [-7.210956, 12.491212, 8.769818], [-3.607094, 8.328775, 10.554646], [-5.410122, 11.452768, 7.0], [-5.411607, 9.372843, 8.775919], [-5.415964, 11.448748, 10.546781], [-0.000235, 8.330366, 7.005506], [-3.611165, 12.49018, 8.77575], [0.000852, 8.330806, 10.555834], [-1.803416, 11.452986, 7.005272], [-1.803546, 9.370442, 8.779022], [-1.805546, 11.451069, 10.554724], [7.214033, 2.082983, 7.005208], [3.611344, 6.24563, 8.778576], [7.215717, 2.084125, 10.554391], [5.410596, 5.206126, 7.002681], [5.410706, 3.127552, 8.778864], [5.410099, 5.205285, 10.559408], [10.82018, 2.083462, 7.002726], [7.209935, 6.244996, 8.779184], [10.82558, 2.087967, 10.542597], [9.017329, 5.206295, 7.005237], [9.017371, 3.125496, 8.777623], [9.020524, 5.208002, 10.554326], [3.606807, 8.329919, 7.00489], [0.002235, 12.493803, 8.777748], [3.603788, 8.333381, 10.552916], [1.802651, 11.453827, 7.001311], [1.802485, 9.377044, 8.777696], [1.802069, 11.45952, 10.553402], [7.213273, 8.329445, 7.004581], [3.60135, 12.49529, 8.772284], [7.208379, 8.331073, 10.551489], [5.409766, 11.452987, 7.002044], [5.408498, 9.371162, 8.776176], [5.405563, 11.457756, 10.539288], [11.959192, 3.054695, 16.095017], [10.293918, 1.447087, 14.438462], [9.185646, 5.936749, 16.093787], [7.521735, 4.334374, 14.429259], [8.076381, 2.093005, 16.093769], [6.415247, 0.491179, 14.430006], [6.415762, 8.816058, 16.094614], [4.751935, 7.216183, 14.430241], [5.305279, 4.976139, 16.094284], [3.640394, 3.379384, 14.432414], [4.197773, 1.134675, 16.093452], [-4.678486, 12.02872, 14.43683], [3.63852, 11.699852, 16.093855], [1.97528, 10.096489, 14.431354], [2.530461, 7.85704, 16.092284], [0.862072, 6.259473, 14.431519], [1.42103, 4.017722, 16.094093], [-0.247349, 2.416111, 14.443082], [0.312555, 0.170216, 16.095405], [5.863533, 11.058277, 14.440942], [-0.244559, 10.742281, 16.090151], [-1.909024, 9.141544, 14.428308], [-1.356931, 6.899211, 16.090961], [-3.025993, 5.296961, 14.433382], [-4.127887, 9.781867, 16.091965], [8.636494, 8.178731, 14.431813]]}}, "notes_on_the_results": {"warnings": ["One barrier is too near zero for this method to settle the type of alignment."]}, "run_times": ["r²SCAN+rVV10 relaxation of a free sheet in VASP, on 5×5 k-points (12 atoms): 1,678 s on 16 vCPUs (AMD EPYC).", "r²SCAN and HSE06 bands of a free sheet in VASP, on 6×6 k-points (12 atoms): 240 s on 60 vCPUs (AMD EPYC).", "r²SCAN bands of a free sheet with spin–orbit coupling in VASP, on 6×6 k-points (12 atoms): 184 s on 60 vCPUs (Intel Xeon).", "r²SCAN+rVV10 relaxation of a free sheet in VASP, on 8×8 k-points (2 atoms): 122 s on 16 vCPUs (AMD EPYC).", "r²SCAN and HSE06 bands of a free sheet in VASP, on 12×12 k-points (2 atoms): 105 s on 16 vCPUs (AMD EPYC).", "r²SCAN bands of a free sheet with spin–orbit coupling in VASP, on 24×24 k-points (2 atoms): 168 s on 16 vCPUs (AMD EPYC).", "r²SCAN+rVV10 search for the stack's spacing in VASP, on 2×2 k-points (74 atoms): 2,939 s on 60 vCPUs (AMD EPYC).", "r²SCAN+rVV10 relaxation of the stack in VASP, on 2×2 k-points (74 atoms): 1,793 s on 60 vCPUs (AMD EPYC).", "r²SCAN+rVV10 energy and dipole of the stack in VASP, on 2×2 k-points (74 atoms): 973 s on 60 vCPUs (AMD EPYC).", "r²SCAN+rVV10 energy and dipole of the stack's lower sheet in VASP, on 2×2 k-points (48 atoms): 964 s on 60 vCPUs (Intel Xeon).", "r²SCAN+rVV10 energy and dipole of the stack's upper sheet in VASP, on 2×2 k-points (26 atoms): 492 s on 60 vCPUs (AMD EPYC)."]}